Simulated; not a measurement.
{"formula": "Sc2Zn5In", "space_group": "Cmcm", "property": "optical response and colour of a metal", "method": {"name": "r²SCAN", "program": "dft", "known_error": "In our tests on 21 metals, its reflectance near 633 nm missed the measured one by 4 percentage points in the median, but by 19 to 28 in copper, TiN and AuAl₂, and in an earlier test by 38 in VN."}, "notes": ["The spectrum is that of independent particles, without local fields or spin–orbit coupling. The free electrons' damping isn't calculated, but taken as 0.1 eV. The transitions between bands are smeared by 0.1 eV, and their lifetimes, which would smooth peaks and dips, are left out.", "A reflectance is a flat surface's at normal incidence, and the colour is that of its mirror reflection in daylight. They and ε are means over polarisations. The film is free-standing and has that mean ε, and the sunlight is AM1.5G. The sphere is far smaller than the wavelength, and a value for a range is a mean over photon energy. The dip is the lowest clear local minimum from 390 to 750 nm, and its place is only rough.", "The lowest plasmon is taken as the first energy at which ε₁ rises through zero with an ε₂ under 2, or under 5 if that zero is sharp. The strongest peak of energy loss can lie far higher. Over 8 eV ε₁ often grazes zero, so the plasmon can be many eV wide, and another zero could have counted. Its energy hasn't been tested against measurement."], "structure": {"cell": {"a": 4.078, "b": 15.615, "c": 8.942}, "sites": [["Sc", "4a", 0, 0, 0], ["Sc", "4c", 0, 0.1932, 0.25], ["Zn", "4c", 0, 0.3783, 0.25], ["Zn", "8f", 0, 0.1957, 0.6058], ["Zn", "8f", 0, 0.3539, 0.5216], ["In", "4c", 0, 0.543, 0.25]], "relaxed_in": "r²SCAN", "starting_structure": "a calculated one from the Alexandria database"}, "values": {"unscreened_plasma_energy_of_free_electrons_eV": 3.61, "least_unscreened_plasma_energy_over_polarisations_eV": 2.85, "polarisation_of_plasmon_and_onset": "along a", "lowest_plasmon_eV": 12.92, "interband_onset_eV": null, "reflectance_percent": {"450 nm": 42, "550 nm": 48, "633 nm": 60, "650 nm": 61}, "permittivity_at_633_nm": {"ε1": -6.7, "ε2": 15}, "dip_in_reflectance": {"wavelength_nm": 470, "reflectance_percent": 42}, "interband_ε2": {"0.5 eV": 91, "0.75 eV": 52, "1 eV": 37, "1.25 eV": 33, "1.5 eV": 24, "2 eV": 14, "3 eV": 14, "5 eV": 9.1}, "plasmonic_quality_−ε1/ε2_at_633_nm": 0.45, "colour_CIELAB": {"L*": 76, "a*": 6, "b*": 8, "C*": 10}, "sunlight_absorbed_by_an_opaque_piece_percent": 40, "daylight_through_a_10_nm_film_percent": 34, "width_of_hyperbolic_range_eV": 0.0, "absorption_of_a_small_sphere_in_water_um2_per_um3": {"400 to 700 nm": 18, "700 to 1350 nm": 5.0}, "mean_interband_ε2_from_800_to_2500_nm": 44}, "ground_state": {"method": "r²SCAN", "program": "dft", "energy_above_hull_meV_per_atom": 58, "magnetic_order": "none"}, "notes_on_the_results": {"notes": ["The free electrons' plasma energy is 3.61 eV (4.6 along a, 2.8 along b and 3.2 along c). The plasmon is given for light polarised along a, where the crystal conducts best. That polarisation's ε₁ first rises through zero at 2.19 eV, but with an ε₂ of 10 that is too damped to count as a plasmon. The lowest zero that is sharp, or has little loss, is the plasmon at 12.92 eV.", "Up to 8 eV, the mean ε₂ of the transitions between bands has a local peak of 17 at 3.7 eV. For light polarised along a, the ε₂ of the transitions between bands is already over 1 at 0.3 eV, the lowest energy that is looked at, so no onset is given. A clear window, in which it stays under 1 just above the plasmon, is looked for only where the plasmon lies under 5 eV.", "At 633 nm, depending on the polarisation, it reflects 55% along a, 64% along b and 61% along c, a contrast of 8 points by the unrounded values.", "The absorption of a small sphere of it in water has no strong, clear peak between 0.5 and 5 eV, but rises to 55 μm² per μm³ by 5 eV. The sphere's plasmon needs ε₁ near −3.5 and a small ε₂.", "From 2.19 eV to 2.55 eV, ε₁ is negative for one polarisation and positive for another, and that is the widest of several such stretches. But to count as hyperbolic it has to be larger in size than ε₂ in both, and no such range is 0.05 eV wide. Within that stretch it comes nearest at 2.32 eV, where ε is 1.6 + 12i along a, −1.9 + 10i along b and −2.4 + 13i along c."]}, "run_times": {"this_property": ["r²SCAN single point with independent-particle optics (16 atoms, 270 k-points, 202 bands, k·p interpolation between the k-points): 1.9 min on 16 vCPUs (Intel Xeon)."]}}